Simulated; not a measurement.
{"formula": "OsICl6", "space_group": "C2/m", "property": "effective masses", "method": {"name": "r²SCAN+rVV10 without spin–orbit coupling or phonons, as the bare bands' conductivity masses, averaged over each edge's carriers at 300 K", "program": "The DFT code and BoltzTraP2 26.3.1", "known_error": "We have no test on magnets, whose masses depend strongly on the functional."}, "notes": ["A carrier's mass is the harmonic mean over directions.", "The distance to the next band is the least at one k-point, among the states within 0.1 eV of the edge.", "Spin–orbit coupling on its heavy atoms can change the masses markedly.", "The moments are held in their order, which a real crystal may have lost at 300 K. Another order, even of nearly the same energy, can halve or double a heavy mass.", "The remaining notes are on the crystal's structure and ground state.", "Without a U, the gap in r²SCAN+rVV10 of a compound with moments on an open d shell can be several times too narrow.", "The magnetic orders were compared without spin–orbit coupling, which is strong on Os, and can change which is lowest.", "r²SCAN+rVV10 can choose the wrong magnetic order, or give one to a crystal that really has none."], "caution": "Some of these results are doubtful; see the notes after them.", "values": {"electron_mass_mₑ": 2.5, "electron_masses_by_direction_mₑ": {"at 12° from the normal to the ab plane": 1.4, "at 12° from a": 2.3, "along b": 18}, "electron_density_of_states_mass_mₑ": 2.9, "effective_density_of_conduction_states_at_300_K_per_cm3": 1.2e+20, "distance_to_the_next_conduction_band_of_its_spin_eV": 0.31, "hole_mass_mₑ": 1.4, "hole_masses_by_direction_mₑ": {"at 11° from c": 1.1, "along b": 1.5, "at 11° from the normal to the bc plane": 1.7}, "hole_density_of_states_mass_mₑ": 1.4, "effective_density_of_valence_states_at_300_K_per_cm3": 4e+19, "distance_to_the_next_valence_band_of_its_spin_eV": 0.26}, "structure": {"cell": {"a": 10.648, "b": 7.783, "c": 6.852, "beta": 128.43}, "sites": [["Os", "2a", 0, 0, 0], ["I", "2d", 0, 0.5, 0.5], ["Cl", "4g", 0, 0.2923, 0], ["Cl", "4i", 0.1496, 0, 0.8666], ["Cl", "4i", 0.2304, 0, 0.424]], "relaxed_in": "r²SCAN+rVV10", "starting_structure": "a calculated one from the Alexandria database"}, "ground_state": {"method": "r²SCAN+rVV10", "program": "dft", "energy_above_hull_meV_per_atom": 28, "magnetic_order": "antiferromagnetic"}, "notes_on_the_results": {"notes": ["The gap of these bands, 0.33 eV, is well under HSE06's, 1.04, so their edges may be other states than the real ones, or have other shapes.", "The magnetic cell is twice as large as the crystal's primitive cell. That folds the bands, so the next band can be the same one, brought from another wavevector.", "The remaining notes are on the crystal's structure and ground state.", "The crystal's relaxation began in space group C2/c with 16 atoms in the primitive cell, and ended within 0.03 Å of the higher symmetry of space group C2/m."]}, "run_times": {"this_property": ["r²SCAN+rVV10 single point with band energies, 5 runs (16 atoms, 96 k-points, spin-polarised): from 27 s (bands at 40 k-points) to 75 s (bands at 257 k-points) on 16 vCPUs (Intel Xeon), summing to 4.9 min.", "BoltzTraP2, band interpolation and Boltzmann transport (16 atoms, 12 bands, 537 irreducible k-points): 7 s on 4 vCPUs (AMD EPYC).", "Together these used 78 vCPU-minutes."]}}